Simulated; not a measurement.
{"formula": "La2FeC2", "space_group": "C2/m", "property": "magnetic ground state among collinear orders", "method": {"name": "r²SCAN", "program": "dft", "known_error": "On metals of V to Ni other than oxides and halides in our tests, it told rightly whether a magnet has a net moment or is an antiferromagnet in 82 of 96, made strong magnets' net moments 14% too large on average, and gave moments to 13 of 22 that have no magnetic order. Its competing phases and elements may have used any of our builds. Put on one zero, their energies agreed within 0.13 meV per atom in nine of ten, but about one magnetic run in fifty ended in another state."}, "notes": ["The moments are spins alone, and a site's is that within a sphere whose radius is about 0.4 of its atom's shortest bond.", "r²SCAN puts the magnetic metals Cr, Fe and Co too low in energy beside many of their compounds, so one that has been made can seem unstable, most of all where that element is among its competing phases.", "Plain r²SCAN's moments in the antiferromagnetic metals that we tested were about right where the measured ones are large, but 1 to 2 μB too high where those are about 2 μB or less. Plain r²SCAN also gives moments, small or large, to many metals that have no magnetic order."], "caution": "Some of these results are doubtful; see the notes after them.", "values": {"magnetic_order": "antiferromagnetic", "kind_of_order_is_decided_in_this_method": true, "net_moment_μB_per_formula_unit": 0.0, "site_moments_μB": {"Fe": [1.75, -1.75]}, "list_of_orders": [{"order": "the ground state's order (spins opposed in all of the Fe–Fe pairs at 2.44 Å, none at 4.88 Å, none at 5.12 Å and none at 6.93 Å)", "energy_meV_per_magnetic_atom": -112}, {"order": "spins opposed in all of the Fe–Fe pairs at 2.44 Å, all at 4.88 Å, none at 5.12 Å and all at 6.93 Å", "energy_meV_per_magnetic_atom": -104}, {"order": "spins opposed in all of the Fe–Fe pairs at 2.44 Å, none at 4.88 Å, all at 5.12 Å and all at 6.93 Å", "energy_meV_per_magnetic_atom": -89}, {"order": "spins opposed in all of the Fe–Fe pairs at 2.44 Å, all at 4.88 Å, all at 5.12 Å and none at 6.93 Å", "energy_meV_per_magnetic_atom": -88}, {"order": "parallel spins", "energy_meV_per_magnetic_atom": 0}]}, "structure": {"cell": {"a": 11.369, "b": 5.478, "c": 7.026, "beta": 123.56}, "sites": [["La", "4i", 0.0472, 0, 0.2918], ["La", "4i", 0.3105, 0, 0.879], ["Fe", "4i", 0.3716, 0, 0.3692], ["C", "4i", 0.1843, 0, 0.1081], ["C", "4i", 0.4896, 0, 0.6951]], "relaxed_in": "r²SCAN", "starting_structure": "a calculated one from the Alexandria database"}, "ground_state": {"method": "r²SCAN", "program": "dft", "energy_above_hull_meV_per_atom": 64}, "notes_on_the_results": {"notes": ["By their coarse meshes of k-points, the list's energies can be several meV off.", "Spins are opposed in all of the Fe–Fe pairs at 2.44 Å. The spins form alternating (101) layers, 2.0 Å apart.", "This is the lowest state found from 18 collinear starts. The list's distances and energies, per Fe, are from rougher runs with fewer k-points, on the structure relaxed from parallel spins. With the two compared states relaxed and with the full k-points, this state lies 124 meV per Fe below parallel spins. The list leaves out further states, from −78 up."]}}